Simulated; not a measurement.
{"material": "amorphous SiO₂/largely crystalline HfO₂ with an oxide layer of 75% Nd and 25% Sm", "family": "dipole layers between amorphous silica and largely crystalline hafnia", "design": {"dopant": "Sm", "codopant": "Nd", "share": 75}, "added_cations_1e14_per_cm2": {"Nd": 5.44, "Sm": 1.81}, "method": "Learned potentials made this structure. NEP89 quenched the two films, and PET-MAD relaxed them, and then, with every mass set to 25 u, melted the middle of the stack at 5000 K, held it at 3200 K for 4.5 ps, cooled it to 1400 K in 9 ps and then to 100 K, and relaxed it. r²SCAN in our DFT code at 500 eV (PAW, Γ point, dipole correction) then relaxed it for up to 12 steps, towards 0.12 eV/Å. Atoms tagged 0 stayed where the potentials put them, and those tagged 2 moved as one body. The undoped stacks' and crystalline oxides' values were calculated beforehand in our DFT code, with the same PAW files. A threshold shift is the vacuum step of a blank, which is the same stack with a layer of HfO₂, less this stack's. The learned potential is poor for open 4f shells, so it melted La in place of Nd, and only the DFT relaxation tells the two apart. There Nd is trivalent, with its 4f electrons held in the core, so their levels are left out of the gap. The learned potential is poor for open 4f shells, so it melted Y in place of Sm, and only the DFT relaxation tells the two apart. There Sm is trivalent, with its 4f electrons held in the core, so their levels are left out of the gap.", "check_against_measurements": "This method missed its check: for six elements, differences between mean shifts were 0.32 V off, where 0.25 was allowed and predicting no change gives 0.44. That supports a large change's direction, and not its size. The other quantities are unchecked. No measured shift was compared for Nd. No measured shift was compared for Sm.", "limits": "There is no silicon channel, gate metal or fixed charge, and the layer was put at the interface by hand. The potentials have no explicit long-range electrostatics. PET-MAD's energies favour large dipoles more than r²SCAN's do, so it probably exaggerates differences between layers. The slab's free faces can set its gap. The melt's height is fixed by an assumed volume for each oxide, which the added thickness mostly repeats.", "note": "This is one small glass. Its step scatters from glass to glass by 0.6 to 1.2 V, depending on the layer, so only the mean of many is a prediction. A state's shares are as our DFT code divides it among the atoms, and another division would give other shares.", "caution": "Some of these results are doubtful; see the notes after them.", "zero_of_the_shifts": "The blank only adds HfO₂ to HfO₂, which should shift nothing, yet its vacuum step lies 0.26 ± 0.05 V from that of the stack with no layer, for an unknown cause. So the zero of these shifts is unsure by about that much, and those from the blank were mostly more negative than the measured ones.", "threshold_shift_of_all_cells_V": {"mean": -0.48, "standard_error": 0.07, "cells": 128, "mean_from_the_stack_with_no_layer": -0.215}, "r2SCAN": {"vacuum_step_hafnia_less_silica_eV": -1.287, "slab_gap_eV": 3.957, "highest_filled_state_shares": {"O": 0.95, "Si": 0.0, "Hf": 0.03, "Sm": 0.01, "Nd": 0.01}, "lowest_empty_state_shares": {"O": 0.39, "Si": 0.0, "Hf": 0.6, "Sm": 0.0, "Nd": 0.0}, "threshold_shift_V": 0.371, "largest_force_left_eV_per_angstrom": 1.322, "dopants": {"Nd": {"effective_coordination_number": 4.55, "oxygen_bond_angstrom": 2.342, "share_of_its_oxygens_on_Si": 0.56, "share_of_its_oxygens_on_Hf": 0.56}, "Sm": {"effective_coordination_number": 5.61, "oxygen_bond_angstrom": 2.364, "share_of_its_oxygens_on_Si": 0.36, "share_of_its_oxygens_on_Hf": 0.73}}, "Si_O_Si_bridges": 39, "oxygens_on_one_Si": 19, "O_O_bonds": 0}, "structure_from_the_learned_potentials": {"cell_angstrom": [10.5, 10.5, 30.0], "elements": "O O O O O O O O O O Si O O Si O Si O Si Si Si O O Si O Si Si O O O O O O O O O Si Si Si Si O O O O Si Si Si Si O O O O O O Si O Si Si Si O Si Si O O O Si O O O O O O O O O Hf O O Hf O O O O Hf Hf O Hf Hf O O O O O O O Hf Hf Hf O O O Hf O O O O Hf O O O O O Hf Hf O O O O Hf O O O Hf Hf O O Hf Hf O O O Hf O Hf O O Hf Hf O Hf O Hf O O O Sm Sm O O O O O Nd Nd Nd O Nd O O O Nd Nd O O O", "tags": "11111101011001100110110011000111111010000000110010101101010001010100000021221212222211112112111112211221111222121222221121212211222221111121221111111111111111111111", "positions_angstrom": [[3.831, 7.026, 13.031], [0.659, 7.261, 19.94], [9.336, 10.309, 10.993], [1.333, 0.37, 10.07], [9.933, 4.731, 11.207], [0.67, 2.42, 11.497], [4.453, 9.65, 6.958], [7.891, 8.6, 12.804], [8.537, 1.467, 6.509], [8.45, 6.933, 10.836], [4.809, 6.004, 12.315], [7.376, 3.233, 5.196], [0.946, 4.693, 7.198], [7.652, 1.381, 15.91], [5.515, 0.403, 10.906], [6.876, 3.673, 9.119], [5.668, 2.308, 6.721], [4.165, 0.936, 11.835], [1.71, 1.918, 10.368], [7.638, 4.477, 6.237], [7.564, 4.628, 10.179], [7.011, 2.096, 9.648], [7.037, 1.801, 5.981], [3.736, 7.984, 9.017], [5.494, 3.281, 13.384], [10.327, 10.275, 9.757], [4.227, 7.091, 6.61], [0.634, 2.072, 6.789], [2.06, 8.692, 7.091], [0.043, 2.966, 17.645], [6.971, 3.376, 12.723], [4.471, 6.053, 10.729], [9.385, 6.6, 13.624], [3.218, 1.929, 10.959], [10.271, 4.66, 15.728], [10.15, 5.696, 7.222], [9.728, 6.236, 19.728], [1.544, 3.213, 7.527], [5.978, 0.838, 9.368], [6.539, 0.26, 5.604], [0.088, 8.867, 8.923], [5.784, 6.479, 8.586], [7.687, 3.846, 7.735], [4.573, 2.698, 7.847], [7.243, 7.558, 11.722], [4.992, 7.228, 9.774], [0.469, 8.68, 7.341], [9.09, 5.178, 6.096], [6.076, 8.107, 10.674], [5.279, 3.87, 8.762], [3.264, 10.31, 12.535], [10.352, 9.984, 6.566], [4.882, 1.829, 12.984], [9.2, 8.188, 13.852], [9.738, 0.863, 8.696], [0.203, 3.759, 12.297], [5.798, 6.813, 6.979], [8.936, 5.524, 10.216], [4.536, 1.378, 8.803], [9.944, 0.983, 7.096], [3.575, 8.362, 7.428], [1.366, 4.497, 13.07], [6.461, 5.6, 6.15], [8.185, 2.978, 15.944], [6.073, 9.755, 6.821], [7.485, 0.94, 14.377], [9.519, 5.755, 8.715], [6.605, 8.215, 6.669], [3.15, 3.108, 7.186], [6.627, 10.364, 8.236], [1.504, 2.949, 9.115], [10.481, 7.232, 6.824], [4.603, 1.264, 22.987], [2.225, 6.457, 17.557], [1.101, 7.985, 24.376], [1.098, 9.239, 22.793], [6.915, 5.081, 17.392], [6.349, 5.4, 23.276], [4.536, 4.485, 12.808], [1.103, 6.513, 22.988], [6.349, 4.025, 24.746], [8.097, 9.241, 22.793], [9.85, 5.402, 23.276], [4.602, 2.733, 24.378], [6.251, 5.037, 21.078], [1.0, 3.541, 20.846], [8.66, 4.065, 17.678], [9.793, 2.613, 20.84], [8.1, 6.516, 22.986], [9.961, 5.774, 18.134], [4.774, 2.759, 18.669], [1.104, 3.987, 22.796], [6.155, 7.919, 20.574], [6.348, 10.453, 21.11], [2.57, 6.269, 19.542], [1.169, 9.249, 20.467], [1.817, 9.843, 13.896], [2.852, 1.586, 24.804], [2.85, 4.026, 24.754], [0.041, 9.054, 13.438], [7.953, 3.464, 20.766], [9.846, 1.587, 24.803], [2.852, 6.837, 24.804], [8.257, 5.077, 19.569], [1.457, 0.833, 15.049], [6.49, 6.342, 19.204], [7.865, 2.632, 18.832], [6.35, 9.277, 24.752], [8.101, 1.268, 22.978], [4.6, 6.515, 22.985], [2.809, 10.305, 21.162], [9.848, 0.151, 23.277], [4.588, 3.793, 20.546], [6.349, 6.834, 24.803], [9.85, 6.836, 24.802], [4.606, 9.24, 22.791], [4.598, 3.988, 22.795], [2.85, 0.151, 23.276], [3.184, 8.134, 19.814], [10.083, 5.315, 21.104], [1.099, 1.263, 22.993], [4.607, 9.34, 20.627], [4.602, 7.985, 24.376], [1.084, 10.077, 18.695], [2.851, 9.278, 24.745], [8.1, 2.735, 24.372], [6.329, 1.204, 18.986], [7.805, 10.175, 18.951], [8.1, 3.993, 22.79], [6.355, 1.584, 24.801], [8.1, 7.985, 24.377], [9.849, 4.028, 24.748], [6.353, 0.148, 23.276], [2.743, 2.559, 20.467], [2.476, 8.483, 15.099], [1.126, 4.706, 17.223], [7.917, 9.159, 20.657], [8.607, 7.485, 19.641], [1.1, 2.736, 24.38], [4.619, 0.008, 18.971], [2.851, 5.398, 23.281], [9.845, 9.278, 24.748], [9.833, 9.901, 21.05], [2.914, 5.132, 21.211], [4.844, 4.272, 16.801], [10.453, 2.316, 15.475], [2.657, 3.49, 16.75], [5.981, 7.655, 17.877], [9.095, 0.712, 16.382], [6.43, 6.372, 12.566], [8.882, 8.447, 15.423], [2.702, 1.546, 18.39], [4.054, 7.978, 16.862], [9.43, 9.247, 17.417], [1.458, 4.559, 19.218], [8.016, 1.218, 12.263], [5.65, 3.543, 14.953], [6.194, 2.468, 20.766], [6.435, 1.128, 16.937], [2.292, 6.145, 14.323], [8.13, 4.853, 14.257], [4.157, 6.073, 15.783], [4.529, 5.444, 19.11], [9.619, 3.084, 13.357]]}, "structure_after_r2SCAN": {"cell_angstrom": [10.5, 10.5, 30.0], "elements": "O O O O O O O O O O Si O O Si O Si O Si Si Si O O Si O Si Si O O O O O O O O O Si Si Si Si O O O O Si Si Si Si O O O O O O Si O Si Si Si O Si Si O O O Si O O O O O O O O O Hf O O Hf O O O O Hf Hf O Hf Hf O O O O O O O Hf Hf Hf O O O Hf O O O O Hf O O O O O Hf Hf O O O O Hf O O O Hf Hf O O Hf Hf O O O Hf O Hf O O Hf Hf O Hf O Hf O O O Sm Sm O O O O O Nd Nd Nd O Nd O O O Nd Nd O O O", "tags": "11111101011001100110110011000111111010000000110010101101010001010100000021221212222211112112111112211221111222121222221121212211222221111121221111111111111111111111", "positions_angstrom": [[3.592, 6.662, 13.271], [0.566, 7.269, 20.044], [9.432, 10.286, 11.038], [1.391, 0.325, 9.973], [9.907, 4.654, 11.099], [0.588, 2.286, 11.396], [4.453, 9.65, 6.958], [7.9, 8.493, 12.832], [8.537, 1.467, 6.509], [8.423, 6.876, 10.906], [4.618, 5.904, 12.349], [7.376, 3.233, 5.196], [0.946, 4.693, 7.198], [7.701, 1.53, 15.879], [5.547, 0.392, 10.9], [6.876, 3.673, 9.119], [5.668, 2.308, 6.721], [4.165, 0.858, 11.802], [1.718, 1.871, 10.325], [7.638, 4.477, 6.237], [7.508, 4.664, 10.168], [7.019, 2.092, 9.63], [7.037, 1.801, 5.981], [3.736, 7.984, 9.017], [5.447, 3.205, 13.171], [10.352, 10.272, 9.747], [4.227, 7.091, 6.61], [0.634, 2.072, 6.789], [2.06, 8.692, 7.091], [-0.134, 3.167, 17.584], [6.926, 3.223, 12.492], [4.326, 6.164, 10.777], [9.305, 6.432, 13.699], [3.204, 1.876, 10.969], [10.704, 4.806, 15.485], [10.15, 5.696, 7.222], [9.612, 6.318, 19.63], [1.544, 3.213, 7.527], [5.978, 0.838, 9.368], [6.539, 0.26, 5.604], [0.088, 8.867, 8.923], [5.784, 6.479, 8.586], [7.687, 3.846, 7.735], [4.573, 2.698, 7.847], [7.172, 7.477, 11.755], [4.975, 7.224, 9.785], [0.469, 8.68, 7.341], [9.09, 5.178, 6.096], [6.078, 8.086, 10.68], [5.279, 3.87, 8.762], [3.328, 10.149, 12.399], [10.352, 9.984, 6.566], [4.828, 1.716, 13.008], [9.227, 8.043, 13.808], [9.738, 0.863, 8.696], [0.144, 3.644, 12.153], [5.798, 6.813, 6.979], [8.902, 5.516, 10.191], [4.536, 1.378, 8.803], [9.944, 0.983, 7.096], [3.575, 8.362, 7.428], [1.327, 4.383, 12.862], [6.461, 5.6, 6.15], [8.274, 3.136, 15.808], [6.073, 9.755, 6.821], [7.541, 1.005, 14.373], [9.519, 5.755, 8.715], [6.605, 8.215, 6.669], [3.15, 3.108, 7.186], [6.627, 10.364, 8.236], [1.504, 2.949, 9.115], [10.481, 7.232, 6.824], [4.473, 1.234, 22.939], [1.923, 6.703, 17.732], [0.971, 7.955, 24.329], [0.968, 9.209, 22.746], [6.684, 4.993, 17.29], [6.22, 5.37, 23.228], [4.507, 4.301, 12.461], [0.973, 6.483, 22.941], [6.219, 3.996, 24.699], [7.967, 9.211, 22.746], [9.72, 5.372, 23.229], [4.472, 2.703, 24.33], [6.106, 5.072, 21.013], [0.885, 3.586, 20.774], [8.611, 4.168, 17.645], [9.665, 2.689, 20.764], [7.97, 6.486, 22.939], [9.964, 5.772, 18.082], [4.656, 2.754, 18.678], [0.974, 3.958, 22.749], [6.074, 7.976, 20.314], [6.257, 10.467, 21.087], [2.428, 6.349, 19.602], [1.028, 9.257, 20.491], [1.8, 9.7, 13.667], [2.722, 1.556, 24.756], [2.72, 3.997, 24.707], [0.215, 8.516, 13.227], [7.865, 3.63, 20.685], [9.716, 1.557, 24.756], [2.722, 6.807, 24.757], [8.092, 5.291, 19.454], [1.277, 0.734, 14.577], [6.216, 6.323, 18.954], [7.793, 2.769, 18.797], [6.22, 9.247, 24.704], [7.971, 1.239, 22.93], [4.471, 6.486, 22.937], [2.674, 10.345, 21.088], [9.718, 0.121, 23.23], [4.472, 3.803, 20.524], [6.219, 6.805, 24.756], [9.72, 6.807, 24.755], [4.477, 9.21, 22.744], [4.468, 3.958, 22.748], [2.72, 0.121, 23.229], [3.105, 8.168, 19.849], [9.908, 5.321, 21.002], [0.97, 1.234, 22.946], [4.531, 9.373, 20.568], [4.472, 7.955, 24.328], [0.92, 10.073, 18.685], [2.721, 9.248, 24.698], [7.97, 2.705, 24.325], [6.283, 1.3, 18.942], [7.703, 10.254, 18.87], [7.971, 3.963, 22.743], [6.225, 1.554, 24.753], [7.97, 7.956, 24.33], [9.719, 3.999, 24.7], [6.223, 0.118, 23.228], [2.646, 2.57, 20.554], [2.367, 8.498, 15.016], [1.331, 4.752, 17.139], [7.812, 9.196, 20.561], [8.673, 7.696, 19.438], [0.97, 2.707, 24.333], [4.582, 0.072, 18.939], [2.721, 5.369, 23.233], [9.716, 9.248, 24.701], [9.717, 9.964, 21.046], [2.79, 5.133, 21.2], [4.651, 3.935, 16.632], [10.656, 2.398, 15.435], [2.395, 2.911, 16.804], [5.641, 7.563, 17.609], [9.081, 0.85, 16.453], [6.276, 6.338, 12.593], [9.106, 8.546, 15.341], [2.646, 1.361, 18.601], [3.661, 7.576, 16.581], [9.44, 9.363, 17.423], [1.512, 4.532, 19.143], [8.064, 1.172, 12.248], [5.711, 3.696, 14.688], [6.144, 2.525, 20.714], [6.416, 1.459, 16.866], [1.464, 6.145, 14.07], [7.937, 4.656, 14.07], [3.062, 5.405, 15.829], [4.339, 5.43, 19.018], [9.552, 3.018, 13.228]]}, "notes_on_the_results": {"known_limit": "Where our DFT code holds a lanthanide's 4f shell in the core, it uses pslibrary's PAW files with an added f projector. That projector was set by agreement with VASP, so a repeat in VASP isn't wholly independent. "}, "run_times": ["melt and quench of 2 cells with the learned potential PET-MAD, 64 runs (164 atoms): 2,916 to 4,838 s each on 4 vCPUs (AMD EPYC, Intel Xeon).", "r²SCAN relaxation in our DFT code, 128 runs (164 atoms): 154 to 1,115 s each on 16 vCPUs (AMD EPYC, Intel Xeon).", "HSE06 single point in our DFT code, 4 runs (164 atoms): 474 to 1,267 s each on 16 vCPUs (AMD EPYC, Intel Xeon)."]}